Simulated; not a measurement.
{"formula": "Na2Zr4(AsO4)3(PO4)3", "space_group": "R32", "property": "electric field gradients and quadrupole couplings", "method": {"name": "r²SCAN", "program": "dft", "known_error": "In our tests on 74 crystals, 83 quadrupole couplings of various elements lay typically 10% from the measured ones, and within 25% four times in five, though small ones can be far off."}, "notes": ["The gradients are for atoms at rest. Vzz is the tensor's principal value of largest size. A coupling is the size of eQVzz/h, for the isotope's tabulated quadrupole moment Q (Stone, IAEA, INDC(NDS)-0833, 2021). A site's number counts its element's sites in the structure's order.", "The remaining notes are on the crystal's structure and ground state.", "The gap in r²SCAN is typically 20 to 30% too narrow, by our tests."], "values": {"sites": {"Na": {"Vzz_1e21_V_per_m2": -0.72, "asymmetry": 0.0, "isotope": "23Na", "quadrupole_coupling_size_MHz": 1.8, "highest_NQR_line_MHz": 0.899}, "Zr1": {"Vzz_1e21_V_per_m2": -0.38, "asymmetry": 0.0, "isotope": "91Zr", "quadrupole_coupling_size_MHz": 1.63, "highest_NQR_line_MHz": 0.489}, "Zr2": {"Vzz_1e21_V_per_m2": -1.49, "asymmetry": 0.0, "isotope": "91Zr", "quadrupole_coupling_size_MHz": 6.33, "highest_NQR_line_MHz": 1.9}, "As": {"Vzz_1e21_V_per_m2": 1.24, "asymmetry": 0.52, "Vzz_axis": "along c", "isotope": "75As", "quadrupole_coupling_size_MHz": 9.33, "highest_NQR_line_MHz": 4.87}, "P": {"Vzz_1e21_V_per_m2": 0.67, "asymmetry": 0.19}, "O1": {"Vzz_1e21_V_per_m2": 9.27, "asymmetry": 0.04, "isotope": "17O", "quadrupole_coupling_size_MHz": 5.74, "highest_NQR_line_MHz": 1.72}, "O2": {"Vzz_1e21_V_per_m2": 12.7, "asymmetry": 0.05, "isotope": "17O", "quadrupole_coupling_size_MHz": 7.86, "highest_NQR_line_MHz": 2.36}, "O3": {"Vzz_1e21_V_per_m2": 12.6, "asymmetry": 0.18, "isotope": "17O", "quadrupole_coupling_size_MHz": 7.81, "highest_NQR_line_MHz": 2.33}, "O4": {"Vzz_1e21_V_per_m2": 9.38, "asymmetry": 0.21, "isotope": "17O", "quadrupole_coupling_size_MHz": 5.81, "highest_NQR_line_MHz": 1.73}}}, "structure": {"cell": {"a": 9.029, "c": 22.907}, "sites": [["Na", "6c", 0, 0, 0.2534], ["Zr", "6c", 0, 0, 0.1104], ["Zr", "6c", 0, 0, 0.3977], ["As", "9d", 0.2889, 0, 0], ["P", "9e", 0.7079, 0, 0.5], ["O", "18f", 0.0043, 0.8091, 0.4455], ["O", "18f", 0.0205, 0.1963, 0.9397], ["O", "18f", 0.0235, 0.1833, 0.6635], ["O", "18f", 0.0236, 0.8276, 0.167]], "relaxed_in": "r²SCAN", "starting_structure": "a calculated one from the Materials Project"}, "ground_state": {"method": "r²SCAN", "program": "dft", "energy_above_hull_meV_per_atom": 5, "magnetic_order": "none"}, "notes_on_the_results": {"notes": ["By Löwdin's projections, As's p orbital along the axis of Vzz holds 0.65 electrons, and the two across it 0.65 each on average. These counts move charge from anions to cations, so they compare only between sites with like neighbours, and to about 0.03 electron. In our tests an imbalance of under 0.2 electron followed the gradient poorly."]}, "run_times": {"this_property": ["r²SCAN single point with electric field gradients (36 atoms, 4×4×4 k-mesh): 16 s on 16 vCPUs (Intel Xeon).", "r²SCAN single point (36 atoms, 4×4×4 k-mesh): 24 s on 16 vCPUs (Intel Xeon).", "Together these used 11 vCPU-minutes."]}}